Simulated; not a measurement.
{"formula": "Ba3Bi2TeO9", "space_group": "P-3c1", "property": "relaxed structure and ground state", "method": {"name": "rev-vdW-DF2", "program": "VASP 6.6.1", "in_general": "The crystal is relaxed with density functional theory in VASP, a plane-wave PAW code, using rev-vdW-DF2, a nonlocal van der Waals functional, with spin. DFT starts from a learned potential's guess (PET-MAD or PET-OMat) where that lies near the starting structure, and from the starting structure too where the guess goes far. A few collinear magnetic orders are tried wherever a moment survives, and the relaxation keeps the starting symmetry unless such an order lowers it. All this is at 0 K, for perfectly ordered crystals, without zero-point energy, spin–orbit coupling or a Hubbard U. VASP gives the energies, forces and stresses, and our own optimiser moves the atoms and the cell, with the stress corrected for the finite cutoff.", "caveats": ["Spin–orbit coupling, which is left out, may narrow this gap. In our tests on 266 insulators with bismuth, pooled over methods from PBE and r²SCAN to hybrids and G₀W₀, it took 0.45 eV off the gap in the median, and up to 1.7."]}, "values": {"volume_Å3_per_atom": 16.59, "density_g_per_cm3": 7.35, "formation_energy_eV_per_atom": -2.081, "band_gap_eV": 2.15, "least_direct_gap_eV": 2.18, "magnetic_order": "none"}, "structure": {"cell": {"a": 6.23, "c": 14.809}, "sites": [["Ba", "2a", 0, 0, 0.25], ["Ba", "4d", "1/3", "2/3", 0.083], ["Bi", "4d", "1/3", "2/3", 0.3334], ["Te", "2b", 0, 0, 0], ["O", "6f", 0.4395, 0, 0.25], ["O", "12g", 0.0725, 0.2874, 0.924]], "relaxed_in": "rev-vdW-DF2", "starting_structure": "a measured one from the Crystallography Open Database", "before_relaxation": {"space_group": "P-3c1", "cell": {"a": 6.183, "c": 14.864}, "sites": [["Ba", "2a", 0, 0, 0.25], ["Ba", "4d", "1/3", "2/3", 0.081], ["Bi", "4d", "1/3", "2/3", 0.3314], ["Te", "2b", 0, 0, 0], ["O", "6f", 0.4543, 0, 0.25], ["O", "12g", 0.0866, 0.2882, 0.926]]}}, "measured": ["Measured at an unlisted temperature: a = 6.183 Å and c = 14.864 Å (Park and Woodward, International Journal of Inorganic Materials 2, 153, 2000; COD 1521722). The relaxed volume is 1.1% larger. In the measured cell, the relaxed fractional coordinates put every atom within 0.10 Å of its measured place."], "notes_on_the_results": {"notes": ["Relaxed Ba₃Bi₂TeO₉: space group P-3c1, 30 atoms in the primitive cell, 16.59 Å³ per atom, 7.35 g/cm³", "Neighbours: Ba1 has 9 O (3 at 2.74 and 6 at 3.04 Å) [3 more O at 3.49 Å]. Ba2 has 9 O (3 at 2.69, 3 at 3.08 and 3 at 3.15 Å) [3 more O at 3.57 Å]. Bi has 6 O (3 at 2.21 and 3 at 2.49 Å). Te has 6 O at 1.97 Å [TeO₆ octahedron]. O1 has 2 Bi at 2.21 Å (160° apart) and 3 Ba (1 at 2.74 and 2 at 3.08 Å). O2 has 1 Te at 1.97 Å, 1 Bi at 2.49 Å and 3 Ba (1 at 2.69, 1 at 3.04 and 1 at 3.15 Å). The shortest Ba–Bi distance is 3.70 Å.", "Formation energy: −2.081 eV per atom, from bcc Ba (space group Im-3m), rhombohedral Bi (space group R-3m), trigonal Te (space group P3_121) and O₂ molecules.", "Magnetism: no moments survive from a start with parallel spins.", "Band gap (rev-vdW-DF2): 2.15 eV, indirect, from a point near k = (0.01, 0.24, 0.11) to a point near k = (0, 0.35, 0.31). At their nearest, the two edges' k-points lie 0.14 Å⁻¹ apart. The least direct gap is 2.18 eV, at a point near k = (0.01, 0.31, 0.28). Spin–orbit coupling, which is left out, may narrow this gap. In our tests on 266 insulators with bismuth, pooled over methods from PBE and r²SCAN to hybrids and G₀W₀, it took 0.45 eV off the gap in the median, and up to 1.7. Here k is in the reciprocal axes of the conventional cell."]}, "run_times": {"this_calculation": ["VASP, rev-vdW-DF2 single point, 2 runs (30 atoms): 2.1 min (9 k-points, spin-polarised, light settings) and 2.5 min (50 k-points) on 32 vCPUs (AMD EPYC).", "The learned potential PET-OMat, finite-difference Hessian to precondition DFT's relaxation (30 atoms): 17 s on 4 vCPUs (AMD EPYC).", "VASP, rev-vdW-DF2 relaxation (30 atoms, 9 k-points, 3 steps): 3.0 min on 32 vCPUs (AMD EPYC).", "VASP, rev-vdW-DF2 single point with band energies (30 atoms, 36 k-points, bands at 149 k-points): 16 min on 32 vCPUs (AMD EPYC).", "Together these used 13 vCPU-hours."]}}